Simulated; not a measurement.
{"material": "amorphous Bi₆₃Ti₂₄Ge₁₃ oxide", "family": "optical oxide films and glasses", "design": {"base": "Bi", "second": "Ge", "second_percent": 13, "third": "Ti", "third_percent": 24, "fourth": null, "fourth_percent": 0}, "nominal_atomic_percent": {"Bi": 23.46, "Ge": 4.84, "O": 62.76, "Ti": 8.94}, "method": "One cell of this glass, which learned potentials quenched from the melt and DFT then relaxed. One cell's values scatter about the glass's. Springs kept the hot anions from pairing. So fast a quench leaves more disorder than a real glass has, and the composition may really crystallise or unmix. VASP then calculated the cells in r²SCAN+rVV10 at one k-point, without spin. A cell counts as relaxed if no force is over 0.15 eV/Å. A learned potential proposes how the ions follow a strain or a field, and directions in which it slides are pinned. That can leave one cell's modulus a fifth too high. The moduli are Voigt's averages, an upper bound. Neighbours are counted within 1.32 times the cation's usual distance to its three nearest anions, and their means are over the cations. The mean bond length averages each kind of bond's median. The formation energy is from the elements' crystals and molecules, whose runs had their own cutoff and k-meshes, with no correction. The electrons' responses are plain r²SCAN's. The spectrum is of independent electrons on a finer mesh, with the empty bands raised by HSE06's shift. Tauc's line is fitted where α is 30,000 to 200,000 per cm, and no gap is given where it ends well below the cells' lowest transitions. The index is at 633 nm, from ε∞ in a finite field, with that spectrum's dispersion.", "check_against_measurements": {"summary": "Against measurements on dense films and bulk glasses of oxides and oxynitrides, this method's mean error, and its root-mean-square error in a change, were: density 1% low and 5% (45 cases); Young's modulus 18% low and 21% (29 cases); index 1% high and 3% (34 cases); dielectric constant κ 3% low and 37% (76 cases); Tauc gap 13% low and 23% (31 cases, and 1 with no value). Over amorphous materials of all sorts, they were 1% high and 2% for 50 bond lengths, and 1% high and 13% for 53 coordination numbers. No formation energy or thermal conductivity was compared.", "properties": {"density": {"bar": "met", "least_change_taken_as_resolved": "12%"}, "Young's modulus": {"bar": "missed, with an error in a change of 21% (23% among films), against a bar of 11% and 64% for predicting no change", "least_change_taken_as_resolved": "26%"}, "refractive index": {"bar": "missed, with an error in a change of 4.1% among films, against a bar of 3.5% and 19% for predicting no change", "least_change_taken_as_resolved": "7%"}, "dielectric constant κ": {"bar": "missed, with an error in a change of 37% (45% among films), against a bar of 15% and 90% for predicting no change", "least_change_taken_as_resolved": "57%"}, "Tauc gap": {"bar": "missed, with an error in a change of 23%, against a bar of 9% and 39% for predicting no change", "least_change_taken_as_resolved": "26%"}, "mean bond length": {"bar": "missed, with an error in a change of 2.7% among films, against a bar of 2% and 22% for predicting no change", "least_change_taken_as_resolved": "4%"}, "mean coordination number": {"bar": "missed, with an error in a change of 13% (15% among films), against a bar of 10% and 69% for predicting no change", "least_change_taken_as_resolved": "17%"}}}, "atoms_in_the_cell": {"Bi": 24, "Ge": 5, "O": 64, "Ti": 9}, "density_g_per_cm3": 7.303, "youngs_modulus_gpa": 72.824, "mean_coordination": 5.5, "mean_bond_length_angstrom": 2.174, "formation_energy_ev_per_atom": -1.931, "bulk_modulus_gpa": 50.488, "shear_modulus_gpa": 28.908, "failures": [], "structure_from_the_learned_potential": {"cubic_cell_side_angstrom": 11.66, "positions_angstrom": {"Bi": [[8.79, 1.711, 4.531], [2.768, 4.581, 11.255], [6.967, 10.612, 5.68], [9.336, 4.891, 10.326], [10.978, 11.105, 6.729], [1.237, 11.3, 0.527], [8.4, 1.672, 8.58], [11.148, 3.257, 1.493], [3.411, 10.35, 6.063], [9.337, 10.477, 10.309], [2.867, 7.801, 1.179], [5.146, 4.365, 8.445], [3.17, 1.914, 6.391], [7.942, 5.084, 5.458], [5.684, 10.334, 9.271], [6.869, 7.759, 0.406], [11.12, 7.879, 0.491], [1.902, 5.039, 7.773], [4.045, 6.062, 5.137], [5.487, 1.597, 3.617], [11.407, 5.529, 4.248], [9.017, 10.02, 2.14], [1.847, 8.945, 9.471], [0.873, 1.036, 3.851]], "Ge": [[2.301, 3.857, 3.336], [1.396, 8.006, 6.318], [7.826, 1.59, 0.401], [4.948, 0.042, 0.335], [8.056, 4.497, 1.948]], "O": [[3.57, 2.694, 8.686], [4.763, 0.605, 5.429], [9.268, 5.114, 0.788], [0.947, 2.61, 7.663], [11.062, 10.127, 4.839], [2.784, 7.007, 6.721], [1.561, 1.71, 10.321], [10.278, 3.091, 8.471], [11.395, 4.724, 6.182], [11.348, 9.129, 9.416], [0.981, 4.464, 9.683], [1.452, 9.007, 0.029], [3.546, 11.584, 1.301], [6.396, 3.871, 1.937], [8.13, 9.052, 4.715], [4.096, 4.488, 3.267], [0.135, 7.562, 5.153], [8.839, 8.532, 0.479], [0.481, 7.03, 7.771], [1.182, 10.418, 2.587], [2.147, 8.932, 4.83], [10.063, 0.534, 9.226], [7.003, 8.986, 2.249], [4.853, 7.196, 2.792], [6.224, 1.073, 1.039], [7.003, 8.661, 9.345], [10.022, 8.854, 6.973], [2.024, 5.237, 4.498], [2.362, 10.896, 9.941], [8.857, 0.129, 6.174], [1.516, 9.515, 7.26], [5.631, 10.162, 11.391], [0.047, 1.27, 1.653], [1.978, 0.144, 5.631], [2.825, 2.228, 3.862], [9.437, 6.632, 5.128], [5.426, 9.182, 4.722], [6.876, 2.674, 4.813], [7.403, 11.442, 9.213], [7.35, 6.023, 10.304], [7.847, 2.482, 10.549], [8.842, 4.469, 3.547], [9.171, 3.055, 6.134], [6.5, 6.403, 4.618], [10.785, 10.102, 0.479], [10.859, 3.101, 11.032], [0.497, 3.288, 3.794], [8.986, 6.649, 8.09], [4.67, 0.786, 10.398], [6.101, 6.222, 7.667], [3.461, 0.256, 7.801], [11.186, 1.443, 5.664], [7.11, 0.075, 3.919], [7.135, 6.203, 1.916], [8.64, 0.033, 0.316], [4.186, 4.41, 6.538], [4.466, 5.662, 0.583], [1.22, 7.624, 2.477], [3.561, 5.491, 9.213], [1.88, 6.432, 11.577], [8.637, 2.596, 1.61], [10.413, 8.503, 3.069], [10.471, 6.803, 10.21], [1.766, 4.05, 1.645]], "Ti": [[10.586, 7.654, 8.46], [0.653, 9.057, 3.587], [0.267, 2.781, 9.541], [7.316, 6.965, 8.743], [9.82, 8.409, 5.126], [3.102, 1.032, 9.446], [10.971, 3.041, 6.704], [6.288, 8.024, 3.691], [5.282, 5.395, 2.121]]}}, "structure_relaxed_by_dft": {"cubic_cell_side_angstrom": 11.582, "positions_angstrom": {"Bi": [[8.918, 1.602, 4.395], [2.568, 4.419, 11.212], [6.849, 10.602, 5.574], [9.229, 4.948, 10.16], [10.926, 10.985, 6.715], [1.131, 11.143, 0.532], [8.415, 1.636, 8.391], [11.011, 3.196, 1.635], [3.465, 10.262, 6.068], [9.282, 10.388, 10.284], [2.78, 7.569, 1.14], [5.064, 4.406, 8.583], [3.472, 2.02, 6.407], [7.903, 4.896, 5.336], [5.595, 10.343, 9.211], [6.675, 7.833, 0.335], [10.928, 7.756, 0.587], [1.752, 4.961, 7.714], [4.098, 6.169, 5.316], [5.569, 1.618, 3.496], [11.333, 5.573, 4.276], [8.809, 10.024, 2.156], [1.76, 8.818, 9.414], [1.176, 0.985, 3.829]], "Ge": [[2.35, 3.936, 3.546], [1.366, 8.03, 6.32], [7.751, 1.634, 0.348], [4.91, 0.042, 0.405], [7.966, 4.546, 1.85]], "O": [[3.533, 2.667, 8.788], [4.954, 0.241, 5.19], [9.228, 5.131, 0.686], [1.502, 2.818, 6.873], [10.933, 10.043, 4.806], [2.794, 7.159, 6.845], [1.39, 1.397, 10.048], [10.611, 2.684, 7.991], [11.435, 4.847, 6.278], [11.17, 9.207, 9.284], [0.82, 4.107, 9.535], [1.319, 8.86, 0.034], [3.5, 0.006, 1.369], [6.313, 3.867, 1.998], [8.03, 8.945, 4.52], [4.123, 4.589, 3.468], [0.105, 7.57, 5.145], [8.668, 8.564, 0.425], [0.371, 7.113, 7.728], [1.161, 10.312, 2.561], [2.115, 8.932, 4.815], [10.056, 0.658, 9.364], [6.815, 9.013, 2.177], [4.793, 7.26, 2.692], [6.157, 1.148, 1.083], [6.944, 8.6, 9.316], [9.804, 8.874, 6.894], [2.033, 5.372, 4.613], [2.603, 10.662, 9.976], [8.778, 0.326, 6.223], [1.411, 9.578, 7.231], [5.658, 10.116, 11.367], [11.53, 1.194, 1.775], [2.15, 0.269, 5.714], [3.025, 2.36, 4.097], [9.368, 6.563, 5.111], [5.387, 8.942, 4.849], [6.984, 2.6, 4.796], [7.373, 11.402, 8.935], [7.211, 5.883, 10.114], [7.729, 2.483, 10.4], [8.819, 4.541, 3.404], [9.483, 3.238, 5.664], [6.429, 6.219, 4.377], [10.666, 10.048, 0.466], [10.668, 2.911, 11.095], [0.55, 3.242, 4.102], [8.859, 6.596, 7.991], [4.724, 0.766, 10.363], [5.907, 6.268, 7.547], [3.693, 0.211, 7.836], [11.195, 1.216, 5.404], [7.214, 0.032, 3.726], [7.052, 6.202, 1.773], [8.49, 0.036, 0.357], [4.015, 4.461, 6.672], [4.194, 5.528, 0.746], [1.161, 7.491, 2.518], [3.503, 5.472, 9.442], [1.574, 6.232, 11.556], [8.559, 2.65, 1.561], [10.322, 8.419, 3.041], [10.285, 6.868, 10.138], [1.761, 3.921, 1.864]], "Ti": [[10.394, 7.717, 8.359], [0.623, 8.965, 3.575], [11.558, 2.444, 9.616], [7.184, 6.94, 8.613], [9.694, 8.349, 5.028], [3.128, 0.944, 9.401], [11.27, 2.984, 6.25], [6.267, 7.953, 3.663], [5.211, 5.414, 2.215]]}}, "run_times": ["melt and quench on the learned potential PET-MAD-S 1.6 (with VASP's single points, to correct its pressure), 6 runs (102 atoms): 4,628 to 9,671 s each on 4 vCPUs (AMD EPYC, Intel Xeon).", "r²SCAN+rVV10 relaxation in VASP, 6 runs (102 atoms): 923 to 10,251 s each on 16 vCPUs (AMD EPYC, Intel Xeon).", "r²SCAN response to a field in VASP, 3 runs (102 atoms): 1,721 to 3,352 s each on 16 vCPUs (AMD EPYC, Intel Xeon).", "r²SCAN response to a field in VASP (again, by damped steps, as the Born charges had missed their sum rule), with no result: 2,057 s on 16 vCPUs (Intel Xeon).", "r²SCAN+rVV10 elastic constants in VASP, 6 runs (102 atoms): 1,468 to 2,913 s each on 16 vCPUs (AMD EPYC, Intel Xeon).", "HSE06 levels in VASP, 4 runs (102 atoms): 208 to 376 s each on 16 vCPUs (AMD EPYC, Intel Xeon).", "r²SCAN optical spectrum in VASP, 4 runs (102 atoms): 594 to 921 s each on 16 vCPUs (AMD EPYC, Intel Xeon).", "r²SCAN response to a field in VASP (again, by damped steps, as the Born charges had missed their sum rule), 2 runs (102 atoms): 1,755 to 2,675 s each on 16 vCPUs (AMD EPYC, Intel Xeon).", "r²SCAN+rVV10 force constants in VASP, 2 runs (102 atoms): 885 to 1,609 s each on 16 vCPUs (AMD EPYC, Intel Xeon).", "r²SCAN response to a field in VASP, with no result: 3,905 s on 16 vCPUs (AMD EPYC)."]}